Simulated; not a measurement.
{"formula": "ZrTi4Ga2", "space_group": "Cmmm", "property": "Bader charges", "method": {"name": "r²SCAN, with Bader's analysis of the density", "program": "our DFT code", "known_error": "In our tests on over 100 crystals, our DFT code's and VASP's mean charges of an element differed by 0.01 e in the median, and by about 0.3 e at most, in perchlorates, where our DFT code's match a calculation with all the electrons."}, "notes": ["Sites are numbered by element in the order of the structure's list, and are given only where an element's atoms differ by 0.05 e or more.", "A Bader charge is not an oxidation state: in a salt it's usually smaller, and in an alloy it also counts how the atoms share the space.", "Our own script averages the atoms' charges, and gives any maximum of the density on a bond between two like atoms of a non-metal or metalloid to those atoms.", "Electrons between the atoms, as in an electride, count as an atom's unless the density has a maximum there."], "caution": "The crystal's structure or ground state is in some doubt; see the notes after the results.", "values": {"mean_charges_e": {"Zr": 1.36, "Ti": 0.4, "Ga": -1.48}, "charges_of_unlike_sites_e": {"Ti1": 0.26, "Ti2": 0.54}, "mean_basin_volumes_Å3": {"Zr": 17.1, "Ti": 15.3, "Ga": 22.9}}, "structure": {"cell": {"a": 4.089, "b": 16.806, "c": 3.607}, "sites": [["Zr", "2a", 0, 0, 0], ["Ti", "4i", 0, 0.3114, 0], ["Ti", "4j", 0, 0.1766, 0.5], ["Ga", "4j", 0, 0.4292, 0.5]], "relaxed_in": "r²SCAN", "starting_structure": "a calculated one from the Alexandria database"}, "ground_state": {"method": "r²SCAN", "program": "our DFT code", "energy_above_hull_meV_per_atom": 84, "magnetic_order": "antiferromagnetic"}, "notes_on_the_results": {"notes": ["The remaining notes are on the crystal's structure and ground state.", "Only some starts reach its moments, and DFT often gives such a metal moments that the real one lacks, so this one's may not be real."]}, "run_times": {"this_property": ["Our DFT code, r²SCAN single point with Bader charges (14 atoms, 400 k-points, spin-polarised): 1.7 min on 16 vCPUs (Intel Xeon)."]}}